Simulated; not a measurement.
{"step": "Si–H + H₂O → Si–OH + H₂", "site": "a dangling bond on Si, backed by two Si and one O", "place": "0.6 Å into the Si from interface 1, the upper (001) face of Si under Al₂O₃", "stack": "Al₂O₃ on Si(001)", "series": ["a molecule that takes the H off one passivated site (at H114, a dangling bond on Si, backed by two Si and one O) in a stack of Al₂O₃ on Si(001), by the molecule", "the step X–H + H₂O → X–OH + H₂ (X is the site's own atom), at the dangling bonds in a stack of Al₂O₃ on Si(001)"], "model": "The clean cell has 255 atoms and is 10.9 × 10.9 Å in the plane. It repeats 17 Å of Si and 15 Å of amorphous Al₂O₃, with no vacuum. The cell is a periodic stack of 17 Å of Si(001), at its own r²SCAN lattice in the plane, and 15 Å of amorphous Al₂O₃, of about 3.2 g/cm³. The channel's two faces have 24 Si–O and 4 Si–H bonds, and 2 Si–Si between their own atoms. The film has just enough oxygen to close every shell. The learned potentials NEP89 and PET-MAD melted the film and cooled it over about 110 ps, with restraints that kept the faces' chosen bonds, the layers and a small dipole, and kept it from crystallising. It was chosen from several such quenches for a clean gap and a weak field in the channel, in r²SCAN. r²SCAN made and undid 12 defects in it, to let it settle, and relaxed its atoms and its period. A real interface has many local structures, and this is only one model. The disorder of so small a cell leaves a built-in field of about 0.7 V/nm in the film, in HSE06, which shifts its levels with depth.", "method": "Plane-wave PAW DFT in our DFT code, with waves that fade out about a cutoff of 510 eV and end at 561, the one k-point (¼, ¼, ¼) and 0.01 eV of Gaussian smearing. A model of springs sketched routes for this step, with its possible partners and the sides from which they meet. A learned potential followed those, and proposed 2 routes. The meta-GGA r²SCAN took a single point at each one's top, and relaxed the ends of each, with all atoms free in a fixed lattice. It ran a climbing-image nudged elastic band of five inner images on 1 of them. The screened hybrid HSE06 then relaxed that route's ends and band again. The values in the double range-separated hybrid HISS are single points on HSE06's structures. The values in r²SCAN+rVV10 and the GGA RPBE are single points on r²SCAN's structures. The periodic images of each stage's fitted dipole are removed by this study's own model of layered dielectrics. Every functional's start, top and end were solved with a search for lower electronic states. This is one step at one site of one model, and another mechanism can be lower. The energies have no vibrations, tunnelling or temperature.", "known_errors": "Against 10 measured activation energies of H₂'s reaction with dangling bonds and of the H's loss, with zero-point terms, HSE06 was 0.35 eV off on average (16% of their size). That missed our marks, but beat predicting no change between like cases. The others' mean misses were: HISS 0.36 eV (17%), r²SCAN 0.39 eV (18%). At the Si and Ge of a channel, its barriers counted from H₂ in the gas were on average 0.33 eV too low (21%), and its energies to free an H atom 0.48 eV too high (18%). Some of the measured barriers count from H₂ dissolved in the oxide, which could move that first error by 0.1 eV (6%) either way. Those are all in Si, SiGe, SiC or SiO₂, and no other material's, passivant's or step's energy was checked. In 162 cases drawn at random, a wider search from another seed found a top over 0.1 eV lower in r²SCAN for 11, by up to 1.05 eV (65% of its barrier). In 124 cases, VASP's r²SCAN barrier on the same structures differed by 0.01 eV on average (0.9%).", "notes": ["The two paths differ in whether Al132–O186 changes, so some of the functionals' spread may come from that."], "conventions": "The reaction energy is the end's less the start's. Each is this route's own local minimum, with the reactants or the products side by side, and their lowest form can lie well under it. Atoms keep their numbers in the clean stack, but for added ones and the site's own H, which follow those, and z runs across the layers. Each near atom is given in one periodic image, so a bond may cross the cell's edge. An IAO charge is an atom's charge in our DFT code's intrinsic atomic orbitals.", "bonds_in_HSE06": {"broken": ["Si103–H256", "O257–H259"], "formed": ["Si103–O257", "H256–H259"]}, "barrier_eV": {"HSE06": 1.28, "HISS": 1.42, "r²SCAN": 1.31, "r²SCAN+rVV10": 1.32, "RPBE": 1.22}, "reverse_barrier_eV": {"HSE06": 1.21, "HISS": 1.34, "r²SCAN": 1.3, "r²SCAN+rVV10": 1.28, "RPBE": 1.2}, "reaction_energy_eV": {"HSE06": 0.07, "HISS": 0.08, "r²SCAN": 0.02, "r²SCAN+rVV10": 0.04, "RPBE": 0.02}, "eV over the neutral passivated site alone and H₂O in the gas": {"start": {"HSE06": -0.03, "HISS": -0.13, "r²SCAN": -0.27, "r²SCAN+rVV10": -0.5, "RPBE": 0.51}, "top": {"HSE06": 1.25, "HISS": 1.29, "r²SCAN": 1.04, "r²SCAN+rVV10": 0.82, "RPBE": 1.73}, "end": {"HSE06": 0.03, "HISS": -0.05, "r²SCAN": -0.26, "r²SCAN+rVV10": -0.47, "RPBE": 0.53}}, "agreement_of_the_functionals": {"spread_of_the_barrier": "0.20 eV, or 16% of HSE06's barrier", "all_give_the_reaction_energy_one_sign": true}, "paths": {"HSE06": {"distance_along_it_angstrom": [0.0, 1.61, 3.24, 4.75, 6.47, 8.52, 9.55], "uncorrected_energy_eV": [0.0, 0.3, 0.77, 1.28, 1.02, 0.08, 0.07], "lengths_angstrom": {"Si103–H256": [1.47, 1.46, 1.48, 2.14, 2.83, 3.19, 2.59], "Si103–O257": [3.25, 2.98, 2.09, 1.72, 1.7, 1.62, 1.63], "H256–H259": [2.91, 3.13, 3.05, 3.21, 2.04, 0.74, 0.74], "O257–H259": [0.97, 0.96, 0.96, 0.96, 0.96, 2.24, 2.49]}}, "r²SCAN": {"distance_along_it_angstrom": [0.0, 1.75, 3.76, 5.16, 6.7, 7.99, 8.88], "uncorrected_energy_eV": [0.0, 0.41, 1.02, 1.31, 0.88, 0.09, 0.02], "lengths_angstrom": {"Si103–H256": [1.47, 1.46, 1.57, 2.84, 2.9, 3.11, 2.59], "Si103–O257": [3.25, 2.85, 1.78, 1.7, 1.7, 1.63, 1.63], "Al132–O186": [2.11, 2.47, 2.6, 2.58, 2.57, 2.46, 2.41], "H256–H259": [2.9, 3.09, 3.07, 3.07, 1.55, 0.74, 0.74], "O257–H259": [0.97, 0.96, 0.97, 0.97, 0.99, 1.94, 2.49]}}}, "hydrogen's_vibrations_in_r²SCAN": {"moving_atoms_with_all_others_held": ["H256", "H259"], "harmonic_modes_per_cm": {"start": [515, 708, 819, 1242, 2270, 3495], "top": ["315i", 767, 862, 909, 1642, 3611], "end": [360, 401, 479, 559, 734, 4363]}, "zero_point_energy_to_add_eV": {"barrier": {"H": -0.078, "D": -0.055}, "reverse_barrier": {"H": 0.055, "D": 0.039}, "reaction_energy": {"H": -0.133, "D": -0.094}}}, "rates": {"about": "Estimates as (kT/h) exp(−barrier/kT), with any zero-point term above, and with no entropy or tunnelling. They are for atoms that already lie as at that end, so the supply of a reactant isn't in them. A barrier under 0.15 eV has none, nor has a path with no top between its ends, or an end that is held or that lies over a dip. The isotope ratio is from the harmonic partition functions of the modes above. An error of 0.1 eV is a factor of 18 at 125 °C, and of 6 at 400 °C.", "forward at 125 °C": {"log10_per_second": {"HSE06": -2.3, "HISS": -4.1, "r²SCAN": -2.7, "r²SCAN+rVV10": -2.8, "RPBE": -1.5}, "spread_in_decades": 2.6, "rate_over_that_with_D_for_every_moving_H": 2.2}, "forward at 400 °C": {"log10_per_second": {"HSE06": 4.1, "HISS": 3.1, "r²SCAN": 3.9, "r²SCAN+rVV10": 3.8, "RPBE": 4.6}, "spread_in_decades": 1.5, "rate_over_that_with_D_for_every_moving_H": 1.7}, "reverse at 125 °C": {"log10_per_second": {"HSE06": -3.1, "HISS": -4.7, "r²SCAN": -4.2, "r²SCAN+rVV10": -4.0, "RPBE": -3.0}, "spread_in_decades": 1.7, "rate_over_that_with_D_for_every_moving_H": 1.0}, "reverse at 400 °C": {"log10_per_second": {"HSE06": 3.7, "HISS": 2.7, "r²SCAN": 3.0, "r²SCAN+rVV10": 3.2, "RPBE": 3.8}, "spread_in_decades": 1.1, "rate_over_that_with_D_for_every_moving_H": 1.3}}, "electrons_in_HSE06": {"gap of Si, eV": 1.13, "start": {"iao_charges": {"H256": -0.11, "O257": -0.78, "H258": 0.38, "H259": 0.37, "Si103": 0.68}}, "top": {"iao_charges": {"H256": -0.32, "O257": -0.75, "H258": 0.38, "H259": 0.38, "Si103": 1.0}}, "end": {"iao_charges": {"H256": -0.01, "O257": -0.87, "H258": 0.38, "H259": 0.06, "Si103": 1.05}}}, "ends_in_HSE06": {"start": [{"atom": "H256", "bonds_angstrom": {"Si103": 1.467}}, {"atom": "O257", "bonds_angstrom": {"H259": 0.967, "H258": 0.977}, "bond_angles_degrees": [103.6]}, {"atom": "H258", "bonds_angstrom": {"O257": 0.977}}, {"atom": "H259", "bonds_angstrom": {"O257": 0.967}}, {"atom": "Si103", "bonds_angstrom": {"H256": 1.467, "O106": 1.656, "Si92": 2.33, "Si93": 2.342}, "bond_angles_degrees": [103.8, 104.7, 106.8, 111.2, 114.9, 115.5]}], "end": [{"atom": "H256", "bonds_angstrom": {"H259": 0.744}}, {"atom": "O257", "bonds_angstrom": {"H258": 0.998, "Si103": 1.625}, "bond_angles_degrees": [123.2]}, {"atom": "H258", "bonds_angstrom": {"O257": 0.998}}, {"atom": "H259", "bonds_angstrom": {"H256": 0.744}}, {"atom": "Si103", "bonds_angstrom": {"O257": 1.625, "O106": 1.67, "Si93": 2.286, "Si92": 2.357}, "bond_angles_degrees": [91.0, 107.8, 111.3, 112.4, 116.7, 117.3]}]}, "near_atoms_in_HSE06_angstrom": {"start": {"H259": [-1.16, -0.87, 0.91], "O257": [-0.27, -0.68, 0.6], "H258": [0.08, -0.07, 1.27], "Si103": [0.64, 2.22, -0.56], "Si93": [1.74, 0.46, -1.63], "O233": [0.27, 0.97, 2.64], "Si90": [-0.99, -2.28, -1.66], "O107": [1.95, -2.41, 0.3], "Si102": [2.89, -1.03, -0.16], "H256": [-0.16, 1.84, 0.62], "Si98": [-2.97, -1.49, -0.7], "Si101": [0.53, -3.27, -0.12], "O109": [-2.91, -1.4, 0.98], "O106": [1.81, 3.23, 0.04], "O113": [3.25, -0.42, 1.27], "O112": [0.16, -3.41, 1.52], "O183": [1.54, -1.45, 3.1], "O238": [-2.59, 0.88, 2.43], "Al219": [-1.21, 0.69, 3.45], "Si92": [-0.92, 3.23, -1.97], "Al161": [2.64, -0.01, 2.95], "Al170": [1.19, 2.38, 2.87], "O144": [2.84, 1.83, 2.66], "Al153": [-4.04, -0.13, 2.04], "O225": [0.37, 3.85, 2.43], "O230": [-2.16, -2.68, 3.27], "O110": [-4.62, 1.3, 0.99], "Al137": [-1.34, 4.5, 2.25], "O105": [-3.49, 3.26, -0.07], "Si104": [2.93, 4.41, -0.21], "Si100": [-2.39, 4.38, -0.6], "Al197": [-3.92, 2.29, 2.54], "O248": [-2.82, 3.71, 2.8], "O111": [-1.48, 4.94, 0.59]}, "top, those over 0.1 Å from the start": {"H259": [0.0, 0.0, 0.0], "O257": [-0.29, 0.86, 0.31], "H258": [-0.04, 1.03, 1.68], "Si103": [0.48, 2.13, -0.56], "Si93": [1.8, 0.51, -1.72], "O233": [0.18, 1.17, 2.67], "H256": [-0.88, 2.96, 0.87], "Si98": [-2.94, -1.4, -0.66], "O109": [-2.96, -1.3, 1.0], "O106": [1.68, 3.06, 0.13], "O113": [3.34, -0.45, 1.23], "O238": [-2.69, 0.93, 2.56], "Al219": [-1.29, 0.74, 3.54], "Al161": [2.78, -0.08, 2.93], "Al170": [1.36, 2.48, 3.0], "O144": [2.91, 1.73, 2.69], "Al153": [-4.12, -0.05, 2.06], "O225": [0.55, 3.92, 2.52], "Al137": [-1.21, 4.31, 1.99], "O105": [-3.55, 3.4, -0.09], "Si104": [2.8, 4.27, -0.16], "Si100": [-2.42, 4.51, -0.6], "Al197": [-3.9, 2.38, 2.49], "O248": [-2.78, 3.77, 2.72], "O111": [-1.58, 5.27, 0.55]}, "end, those over 0.1 Å from the start": {"H259": [-1.61, 2.25, 1.25], "O257": [0.12, 0.77, 0.23], "H258": [0.03, 0.84, 1.22], "Si103": [0.77, 1.94, -0.69], "Si93": [1.97, 0.39, -1.87], "O233": [0.15, 1.06, 2.68], "H256": [-1.22, 2.68, 0.79], "Si98": [-2.88, -1.42, -0.65], "O106": [1.77, 3.03, 0.08], "O238": [-2.69, 0.91, 2.54], "Si92": [-0.87, 3.16, -1.87], "O105": [-3.55, 3.36, -0.12], "Si104": [2.86, 4.27, -0.18], "O111": [-1.53, 5.04, 0.61]}}, "run_times": ["r²SCAN relaxation in our DFT code (255 atoms): 63 s on 16 vCPUs (AMD EPYC).", "r²SCAN single point with a search for lower states in our DFT code, 4 runs (255 to 258 atoms): 105 to 378 s each on 16 vCPUs (AMD EPYC, Intel Xeon).", "sketches of the reaction's routes from a model of springs: 4 s on 2 vCPUs (Intel Xeon).", "searches for saddles and their ends with a learned potential, and not DFT (258 atoms): 37 s on one shared H100.", "r²SCAN single point in our DFT code, 2 runs (258 atoms): 38 to 67 s each on 16 vCPUs (AMD EPYC).", "r²SCAN relaxation of a reaction's end in our DFT code, 4 runs (258 atoms): 82 to 471 s each on 16 vCPUs (AMD EPYC, AMD EPYC 9755, Intel Xeon).", "r²SCAN elastic band in our DFT code (258 atoms): 2,824 s on 16 vCPUs (Intel Xeon).", "HSE06 relaxation in our DFT code (255 atoms): 289 s on 16 vCPUs (AMD EPYC).", "HSE06 single point with a search for lower states in our DFT code (255 atoms): 433 s on 32 vCPUs (AMD EPYC).", "HSE06 relaxation of a reaction's end in our DFT code, 2 runs (258 atoms): 17 s each on one H100.", "HSE06 elastic band in our DFT code (258 atoms): 161 s on one H100.", "HSE06 single point with a search for lower states in our DFT code, 3 runs (258 atoms): 32 to 34 s each on one H100.", "HISS single point with a search for lower states in our DFT code, 3 runs (258 atoms): 48 to 50 s each on one H100.", "HISS single point with a search for lower states in our DFT code (255 atoms): 512 s on 32 vCPUs (AMD EPYC).", "RPBE single point with a search for lower states in our DFT code, 4 runs (255 to 258 atoms): 65 to 220 s each on 16 vCPUs (AMD EPYC, AMD EPYC 9755, Intel Xeon).", "r²SCAN+rVV10 single point with a search for lower states in our DFT code, 4 runs (255 to 258 atoms): 95 to 202 s each on 16 vCPUs (AMD EPYC, Intel Xeon).", "r²SCAN displacements of hydrogen in our DFT code, 3 runs (258 atoms): 217 to 366 s each on 16 vCPUs (AMD EPYC, Intel Xeon)."]}